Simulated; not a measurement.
{"formula": "V3Te4", "space_group": "C2/m", "property": "barrier to an atom's migration", "of": {"atom": "Te", "mechanism": "vacancy", "path": "the easiest that leads in all three directions"}, "method": {"name": "r²SCAN in a supercell, on paths from nudged elastic bands in the learned potential PET-OMat", "program": "The DFT code, with UPET 0.3.1 and ASE 3.30 for the paths"}, "notes": ["The barrier is the least energy, above the lowest form of one isolated vacancy, at which the hops that were found join into one network in three directions. The energy to make the vacancy, its binding to other defects, and zero-point motion are left out.", "The supercell has 56 atoms and repeats every 10.6 Å, with the crystal's lattice held. The vacancy is neutral, since the crystal is a metal.", "The potential's own figures and the size corrections come from structures that the learned potential PET-OMat relaxed and DFT didn't. The potential was trained on PBE.", "Each energy has its own size correction, for the strain between the defect and its periodic copies, which the potential finds in a cell of 280 atoms.", "The limiting hop is that of DFT's path, and needn't be the one that sets the potential's own barrier.", "PET-OMat takes no spins as input, and learned mostly from parallel ones.", "An element's sites are numbered in the order in which the structure lists them.", "The search follows a limited number of forms and hops, and can miss a lower path.", "Fixed settings of the search for hops, unless a run says otherwise: BFGS relaxes the defect's forms to 0.015 eV/Å or for 150 steps, whichever comes first. Each hop is first relaxed halfway along, in up to 5 of the roomiest ways past the atoms in between. Only hops that may bear on a barrier, and a few more, get a band, by one of those ways. Another way gets one only if its middle lies below that band's top, so a lower way can be missed. A band starts with 5 to 9 images between its ends, and has springs of 1 eV/Å² and the improved tangent. FIRE moves it to 0.3 eV/Å or for 25 steps, and then, with its top image climbing and looser limits for the others, to 0.04 eV/Å or for 80 steps. A band that passes a resting place is split there. A top image that hasn't settled is then moved on its own, by BFGS. A hop is given up if its ends relax to other places, if over 0.12 eV/Å is left on its top image, or if an atom jumps over 2.2 Å between images. In a larger cell BFGS relaxes each form and saddle to 0.01 eV/Å or for 110 steps, with a saddle kept from moving along its band. Any band still running 120 minutes into the search is stopped, and so is any relaxation at 180 minutes.", "Fixed settings of DFT's correction of a hop: it takes up to 10 quasi-Newton steps, which start from the potential's force constants and move no atom over 0.2 Å. They end once the next is predicted to change the energy by under 0.02 eV, or 0.06 after the last that is allowed, and that change is added. A saddle whose first forces reach 0.15 eV/Å (rms) is also tested by a step off it, if any step is left.", "The values leave out spin–orbit coupling.", "The remaining notes are on the crystal's structure and ground state.", "r²SCAN can give a metal moments that are too large, or that the real one lacks, and can choose the wrong order.", "r²SCAN's large moments on V made several metals' volumes over 5% too large in our tests."], "caution": "The crystal's structure or ground state is in some doubt; see the notes after the results.", "values": {"barrier_in_all_three_directions_eV": 1.75, "hops_calculated_in_DFT": [{"between": "Te1 and Te2", "length_Å": 4.0, "saddle_above_the_lowest_form_eV": 1.39}, {"between": "Te1 and Te2", "length_Å": 3.9, "saddle_above_the_lowest_form_eV": 1.65}, {"between": "Te1 and Te2", "length_Å": 3.88, "direction": "in the ac plane", "saddle_above_the_lowest_form_eV": 1.66}, {"between": "Te1 and Te1", "length_Å": 3.55, "direction": "along [2 0 −1]", "saddle_above_the_lowest_form_eV": 1.75}, {"between": "Te2 and Te2", "length_Å": 3.66, "saddle_above_the_lowest_form_eV": 1.78}, {"between": "Te2 and Te2", "length_Å": 3.97, "direction": "in the ac plane", "saddle_above_the_lowest_form_eV": 2.02}, {"between": "Te1 and Te1", "length_Å": 4.09, "saddle_above_the_lowest_form_eV": 2.08}], "energy_above_the_lowest_form_eV": {"Te1": 0.0, "Te2": 0.05}, "neighbours_of_the_moving_atom": {"at_the_limiting_saddle": "2 V at 2.86 to 3.05 Å and 4 Te at 3.43 to 3.82 Å", "nearest_other_atom_there": "V at 3.46 Å", "nearest_V_there_had_they_not_moved": "3.18 to 3.54 Å", "nearest_V_when_it_is_on_its_lattice_site": "4 at 2.74 to 2.77 Å"}, "size_correction_in_the_barrier_eV": -0.15, "by_the_learned_potential_alone": {"barrier_in_all_three_directions_eV": 1.56, "energies_along_the_limiting_hop_without_size_correction_eV": [0.0, 0.06, 0.5, 1.44, 1.98, 1.5, 0.64, 0.1, 0.0], "limiting_hop_bows_by_Å": 0.3}}, "structure": {"cell": {"a": 14.035, "b": 3.998, "c": 6.931, "beta": 118.02}, "sites": [["V", "2a", 0, 0, 0], ["V", "4i", 0.2571, 0, 0.2873], ["Te", "4i", 0.1134, 0, 0.4518], ["Te", "4i", 0.3647, 0, 0.0253]], "relaxed_in": "r²SCAN", "starting_structure": "a measured one from the Crystallography Open Database"}, "ground_state": {"method": "r²SCAN", "program": "dft", "energy_above_hull_meV_per_atom": 0, "magnetic_order": "ferromagnetic", "kind_of_order_is_decided_in_this_method": false}, "notes_on_the_results": {"notes": ["As the potential relaxes it, without DFT, the vacancy is lowest at Te1. It is 0.06 eV higher at Te2.", "The supercell's net moment is 58.0 μB with the vacancy at rest, and 58.0 at the saddle. Each was started from one pattern of spins, and other states of the spins or orbitals, which weren't searched, could shift the barrier.", "On the potential's vacancy and saddle, r²SCAN found forces of 0.10 eV/Å (rms). Relaxing them in r²SCAN moved atoms by up to 0.09 Å. That took 2 steps for the vacancy and 1 step for the saddle.", "Of 15 candidate hops, the potential has a finished band for 10. With no correction for the cell's size, it has the limiting hop's top at 1.98 eV. The lowest hops that this calculation left to the potential are one from Te1 to Te1, of 4.00 Å along b, with its top at 0.96 eV; one from Te2 to Te2, of 4.00 Å along b, at 1.95 eV; one from Te1 to Te2, of 4.02 Å, at 2.21 eV. Those with no finished band include one from Te1 to Te2, of 5.57 Å, whose roughly relaxed middle lies at 3.25 eV.", "The easiest path, which crosses the crystal along b, takes 1.22 eV, by a calculation that rests partly on structures which only the potential relaxed.", "In the supercell the potential has 0.96 eV for the saddle that limits its own easiest path, and on the same structures, with no atom moved, a second potential, MACE-MPA-0, has 1.15 eV.", "The remaining notes are on the crystal's structure and ground state.", "Its volume ends 10% larger and its cell's b ends 8% longer than in the measured structure from which it began, which is beyond the usual error.", "Learned potentials relaxed some other structures of this formula and put them higher, and DFT didn't calculate them, so one may still be lower.", "The magnetic order is undecided, since the lowest states are too close to rank with confidence."]}, "run_times": {"this_property": ["The learned potential PET-OMat, relaxations and nudged elastic bands for a vacancy's hops, then single points of the smaller cell in MACE-MPA-0 (55 atoms, at least 10 paths, minima and saddles relaxed again with 279 atoms): 2.6 min on 16 vCPUs (Intel Xeon).", "The learned potential PET-OMat, finite-difference Hessian to precondition DFT's steps, 9 runs (55 atoms): 20 to 41 s each on 4 vCPUs, summing to 4.6 min.", "r²SCAN single point, 27 runs (55 atoms, 45 k-points, spin-polarised): 2.0 to 6.5 min each on 16 vCPUs (AMD EPYC), summing to 1.7 h.", "Together these used 29 vCPU-hours."]}}